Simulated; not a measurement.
{"formula": "LiTl3S2", "space_group": "C2/m", "property": "refractive index and optical absorption", "method": {"name": "r²SCAN+rVV10 by independent particles, moved to HSE06's gap, without excitons, local fields, phonons or spin–orbit coupling", "program": "dft", "known_error": "In our tests on 54 crystals with direct gaps over 1.2 eV, it missed the refractive index measured below the gap by 3% on average, while Abbe numbers were about a quarter too high, and absorption near the edge was often only half the measured."}, "notes": ["Local fields would lower the index and the absorption most for light polarised perpendicular to its layers. In our tests on four layered semiconductors, that index less the one within the layers was 0.2 to 0.6 too high, so a large birefringence may be half the real one, and a small one many times too small or of the wrong sign. If p, d or f levels of Tl form a band edge, spin–orbit coupling mixes them, which can brighten a weak or forbidden transition, though not one that parity forbids, and can shrink the spread between polarisations.", "The onsets share the error of HSE06's gap. In our tests on 150 semiconductors to which it gave 1 to 4 eV, HSE06 missed the measured gap by 0.3 eV on average, and was up to about 1 eV too narrow in ionic ones.", "Coordinates of k are in the reciprocal axes of the conventional cell.", "The remaining notes are on the crystal's structure and ground state.", "The gap in r²SCAN+rVV10 is typically 20 to 30% too narrow, by our tests."], "caution": "Some of these results are doubtful; see the notes after them.", "values": {"refractive_index_at_long_wavelengths": 2.93, "electronic_permittivity": 8.56, "refractive_index_at_589_nm": 3.72, "refractive_index_at_589_nm_by_polarisation": {"along b": 3.46, "nearly perpendicular to the ab plane": 3.63, "at 10° from a": 4.04}, "birefringence_at_long_wavelengths": 0.244, "birefringence_at_589_nm": 0.584, "abbe_number": null, "onset_of_direct_absorption_at_1_per_μm_eV": 2.04, "onset_above_band_gap_eV": 0.52, "onset_of_direct_absorption_at_10_per_μm_eV": 2.37, "direct_absorption_at_589_nm_per_μm": 5.1, "efficiency_of_an_ideal_solar_cell_0.5_μm_thick_by_direct_absorption_percent": 15.1}, "structure": {"cell": {"a": 16.929, "b": 3.963, "c": 11.296, "beta": 122.8}, "sites": [["Li", "4i", 0.0731, 0, 0.1519], ["Tl", "4i", 0.1494, 0, 0.5052], ["Tl", "4i", 0.2696, 0, 0.8664], ["Tl", "4i", 0.4484, 0, 0.2608], ["S", "4i", 0.0962, 0, 0.9534], ["S", "4i", 0.3552, 0, 0.6894]], "relaxed_in": "r²SCAN+rVV10", "starting_structure": "a calculated one from the Alexandria database"}, "ground_state": {"method": "r²SCAN+rVV10", "program": "dft", "energy_above_hull_meV_per_atom": 36, "magnetic_order": "none"}, "notes_on_the_results": {"notes": ["Every transition is moved up by 0.30 eV, which makes the least direct gap 2.03 eV, as in HSE06. The band gap in HSE06 is 1.51 eV, and without phonons nothing is absorbed between the two.", "The transition across r²SCAN+rVV10's least direct gap, at a point near k = (0.71, 0.43, −0.64), is weak: its Kane energy 2|p|²/m is 0.96 eV, as a mean over polarisations. The first transition at that point whose mean Kane energy is 1 eV or more lies 0.64 eV higher.", "Some polarisation reaches 1 per μm at 2.03 eV, and at 2.23 eV all of them do, a spread of 0.19 eV. The first polarisation lies at 26° from a and the last at 48° from c, 79° apart.", "Up to 9 eV, the mean ε₂, smoothed by 0.1 eV, has a peak of 13 at 3.4 eV.", "Light of 589 nm lies above the direct gap, so the index there is the real part of a complex one, which we haven't tested and which can change fast with the wavelength. The mean index rises by 0.4728 from 656 to 486 nm, for an Abbe number of 5.7, which doesn't count, since the crystal absorbs at or near those wavelengths.", "Sunlight (AM1.5G) offers 28.5 mA/cm² above the band gap of 1.51 eV, of which a film 500 nm thick on a mirror, with no reflection at its front, absorbs 13.7 by direct transitions. With only the radiative loss of a perfect absorber with that gap, a film's efficiency would be 15.1%. With so indirect a gap a real film also absorbs with a phonon's help, as silicon does, and could be far more efficient.", "Spin–orbit coupling, which is left out, narrows the least direct gap by 0.09 eV, and may move the onsets by as much."]}, "run_times": {"this_property": ["HSE06 single point with band energies (12 atoms, 54 k-points, bands at 8 k-points): 51 s on 16 vCPUs (Intel Xeon).", "r²SCAN+rVV10 single point with independent-particle optics (12 atoms, 60 k-points, 15-point k-mesh for the optics, 112 bands, k·p interpolation between the k-points): 74 s on 4 vCPUs (Intel Xeon).", "r²SCAN+rVV10 single point with independent-particle optics (12 atoms, 60 k-points, 1 k-point for the optics, 22 empty bands): 62 s on 4 vCPUs (Intel Xeon).", "Together these used 23 vCPU-minutes."]}}